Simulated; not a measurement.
{"formula": "CrAg8", "space_group": "I4/mmm", "property": "Bader charges", "method": {"name": "r²SCAN, with Bader's analysis of the density", "program": "our DFT code", "known_error": "In our tests on over 100 crystals, our DFT code's and VASP's mean charges of an element differed by 0.01 e in the median, and by about 0.3 e at most, in perchlorates, where our DFT code's match a calculation with all the electrons."}, "notes": ["Sites are numbered by element in the order of the structure's list, and are given only where an element's atoms differ by 0.05 e or more.", "A Bader charge is not an oxidation state: in a salt it's usually smaller, and in an alloy it also counts how the atoms share the space.", "Our own script averages the atoms' charges, and gives any maximum of the density on a bond between two like atoms of a non-metal or metalloid to those atoms.", "Electrons between the atoms, as in an electride, count as an atom's unless the density has a maximum there.", "The remaining notes are on the crystal's structure and ground state.", "r²SCAN puts the magnetic metals Cr, Fe and Co too low in energy beside many of their compounds, so one that has been made can seem unstable, most of all where that element is among its competing phases.", "r²SCAN can give a metal moments that are too large, or that the real one lacks, and can choose the wrong order."], "structure": {"cell": {"a": 8.701, "c": 4.094}, "sites": [["Cr", "2a", 0, 0, 0], ["Ag", "8h", 0.3341, 0.3341, 0], ["Ag", "8i", 0.3325, 0, 0]], "relaxed_in": "r²SCAN", "starting_structure": "a calculated one from the Alexandria database"}, "values": {"mean_charges_e": {"Cr": 0.75, "Ag": -0.09}, "charges_of_unlike_sites_e": {"Ag1": -0.12, "Ag2": -0.06}, "mean_basin_volumes_Å3": {"Cr": 13.3, "Ag": 17.7}}, "ground_state": {"method": "r²SCAN", "program": "our DFT code", "energy_above_hull_meV_per_atom": 74, "magnetic_order": "ferromagnetic"}, "run_times": {"this_property": ["Our DFT code, r²SCAN single point with Bader charges (9 atoms, 648 k-points, spin-polarised): 2.1 min on 4 vCPUs (Intel Xeon)."]}}